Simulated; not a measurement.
{"formula": "C8H10ClN3O", "space_group": "P-1", "property": "band gap under pressure", "method": {"name": "r²SCAN+rVV10, from cells of slightly less and more volume with the shape and atoms relaxed, at 0 K", "program": "dft", "known_error": "In our tests of r²SCAN on nine mostly stiff crystals without moments, the gap's dE/d ln V was on average 1.0 eV from the measured one and its dE/dP 7 meV per GPa, though a soft crystal's error per GPa can be many times that."}, "notes": ["Its molecules, chains or layers are only weakly bound to one another, so the modulus, and any slope per GPa, is rough.", "The remaining notes are on the crystal's structure and ground state.", "In a crystal of molecules, the gap in r²SCAN+rVV10 was typically 35 to 45% narrower than by G₀W₀ in our tests."], "caution": "Some of these results are doubtful; see the notes after them.", "values": {"gap_slope_with_pressure_meV_per_GPa": -63.3, "gap_slope_with_log_volume_eV": 0.85, "least_direct_gap_slope_with_log_volume_eV": 0.97, "hydrostatic_bulk_modulus_GPa": 13.4}, "structure": {"cell": {"a": 7.018, "b": 8.367, "c": 8.596, "alpha": 114.5, "beta": 99.88, "gamma": 90.13}, "sites": [["C", "2i", 0.0016, 0.3319, 0.0912], ["C", "2i", 0.0212, 0.4873, 0.2425], ["C", "2i", 0.1197, 0.4783, 0.6558], ["C", "2i", 0.1244, 0.1334, 0.8154], ["C", "2i", 0.1369, 0.2855, 0.9728], ["C", "2i", 0.2784, 0.6004, 0.7017], ["C", "2i", 0.2844, 0.1549, 0.7517], ["C", "2i", 0.2926, 0.7526, 0.8515], ["H", "2i", 0.0137, 0.0249, 0.7546], ["H", "2i", 0.1082, 0.3556, 0.5399], ["H", "2i", 0.1456, 0.5805, 0.2773], ["H", "2i", 0.1803, 0.8962, 0.0647], ["H", "2i", 0.3367, 0.8958, 0.3611], ["H", "2i", 0.3339, 0.0733, 0.6346], ["H", "2i", 0.3908, 0.5783, 0.6251], ["H", "2i", 0.4115, 0.8533, 0.8972], ["H", "2i", 0.4485, 0.8151, 0.4814], ["H", "2i", 0.5046, 0.3658, 0.8565], ["O", "2i", 0.3497, 0.7873, 0.3771], ["N", "2i", 0.1558, 0.7817, 0.9501], ["N", "2i", 0.2953, 0.3931, 0.0033], ["N", "2i", 0.3811, 0.3096, 0.8673], ["Cl", "2i", 0.3159, 0.1232, 0.2916]], "relaxed_in": "r²SCAN+rVV10", "starting_structure": "a measured one from the Crystallography Open Database"}, "ground_state": {"method": "r²SCAN+rVV10", "program": "dft", "energy_above_hull_meV_per_atom": 214, "band_gap_eV": 2.98, "magnetic_order": "none"}, "notes_on_the_results": {"notes": ["With 2% less and more volume (steps of 0.02 in ln V), and the shape and atoms relaxed, the pressure changes by +0.29 and −0.25 GPa, which is a bulk modulus of 13.4 GPa. Each 1% of volume changes a by 0.33%, b by 0.42% and c by 0.31%, and the angles too.", "The r²SCAN+rVV10 gap changes by −17 meV when squeezed and by +17 meV when stretched, so dE/d ln V is 0.85 eV and dE/dP is −63.3 meV per GPa.", "The least direct gap changes by −20 meV when squeezed and by +19 meV when stretched, so its dE/d ln V is 0.97 eV and its dE/dP is −72.4 meV per GPa.", "A slope of under 1 eV in the volume is within the method's error, so even its sign is unsure.", "The remaining notes are on the crystal's structure and ground state.", "The crystal's relaxation moved far from the starting structure."]}, "run_times": {"this_property": ["r²SCAN+rVV10 relaxation in a fixed cell, 11 runs (46 atoms, 96 k-points): from 30 s (4 steps) to 2.6 min (11 steps) on 16 vCPUs, summing to 13 min.", "r²SCAN+rVV10 single point with band energies, 3 runs (46 atoms, 36 k-points, bands at 55 k-points): 21 to 27 s each on 16 vCPUs (Intel Xeon), summing to 75 s.", "Together these used 3.8 vCPU-hours."]}}